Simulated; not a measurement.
{"material": "amorphous SiO₂/largely crystalline HfO₂ with an oxide layer of 50% Tb and 50% Zr", "family": "dipole layers between amorphous silica and largely crystalline hafnia", "design": {"dopant": "Zr", "codopant": "Tb", "share": 50}, "added_cations_1e14_per_cm2": {"Tb": 3.63, "Zr": 3.63}, "method": "Learned potentials made this structure. NEP89 quenched the two films, and PET-MAD relaxed them, and then, with every mass set to 25 u, melted the middle of the stack at 5000 K, held it at 3200 K for 4.5 ps, cooled it to 1400 K in 9 ps and then to 100 K, and relaxed it. r²SCAN in our DFT code at 500 eV (PAW, Γ point, dipole correction) then relaxed it for up to 12 steps, towards 0.12 eV/Å. Atoms tagged 0 stayed where the potentials put them, and those tagged 2 moved as one body. The undoped stacks' and crystalline oxides' values were calculated beforehand in our DFT code, with the same PAW files. A threshold shift is the vacuum step of a blank, which is the same stack with a layer of HfO₂, less this stack's. The learned potential is poor for open 4f shells, so it melted Y in place of Tb, and only the DFT relaxation tells the two apart. There Tb is trivalent, with its 4f electrons held in the core, so their levels are left out of the gap.", "check_against_measurements": "This method missed its check: for six elements, differences between mean shifts were 0.32 V off, where 0.25 was allowed and predicting no change gives 0.44. That supports a large change's direction, and not its size. The other quantities are unchecked. No measured shift was compared for Tb. No measured shift was compared for Zr.", "limits": "There is no silicon channel, gate metal or fixed charge, and the layer was put at the interface by hand. The potentials have no explicit long-range electrostatics. PET-MAD's energies favour large dipoles more than r²SCAN's do, so it probably exaggerates differences between layers. The slab's free faces can set its gap. The melt's height is fixed by an assumed volume for each oxide, which the added thickness mostly repeats.", "note": "This is one small glass. Its step scatters from glass to glass by 0.6 to 1.2 V, depending on the layer, so only the mean of many is a prediction. A state's shares are as our DFT code divides it among the atoms, and another division would give other shares.", "caution": "Some of these results are doubtful; see the notes after them.", "zero_of_the_shifts": "The blank only adds HfO₂ to HfO₂, which should shift nothing, yet its vacuum step lies 0.26 ± 0.05 V from that of the stack with no layer, for an unknown cause. So the zero of these shifts is unsure by about that much, and those from the blank were mostly more negative than the measured ones.", "threshold_shift_of_all_cells_V": {"mean": -0.348, "standard_error": 0.06, "cells": 125, "mean_from_the_stack_with_no_layer": -0.085}, "r2SCAN": {"vacuum_step_hafnia_less_silica_eV": -1.623, "slab_gap_eV": 4.318, "highest_filled_state_shares": {"O": 0.94, "Si": 0.01, "Hf": 0.03, "Tb": 0.02, "Zr": 0.0}, "lowest_empty_state_shares": {"O": 0.36, "Si": 0.01, "Hf": 0.07, "Tb": 0.02, "Zr": 0.55}, "threshold_shift_V": 0.254, "largest_force_left_eV_per_angstrom": 0.088, "dopants": {"Tb": {"effective_coordination_number": 5.25, "oxygen_bond_angstrom": 2.29, "share_of_its_oxygens_on_Si": 0.61, "share_of_its_oxygens_on_Hf": 0.39}, "Zr": {"effective_coordination_number": 5.38, "oxygen_bond_angstrom": 2.101, "share_of_its_oxygens_on_Si": 0.35, "share_of_its_oxygens_on_Hf": 0.6}}, "Si_O_Si_bridges": 41, "oxygens_on_one_Si": 15, "O_O_bonds": 0}, "structure_from_the_learned_potentials": {"cell_angstrom": [10.5, 10.5, 29.0], "elements": "O O Si O O O O Si Si O O Si O O O Si O O Si Si Si O O Si O O O Si O O Si Si O O O O O Si Si O O O Si Si O O Si O O Si O O O O O O O O O Si O Si Si O O O O Si Si O O Si Hf O O O Hf Hf O O O Hf O Hf O Hf Hf O O Hf Hf O O O O Hf O O O O Hf Hf O Hf Hf O O O O O O O O O Hf Hf Hf Hf O O O O O Hf O O Hf O O O O Hf O O O Hf Hf O O O Hf O O O O Tb O O Zr O O Tb O O O Zr Tb O O O O O Zr Tb O Zr", "tags": "1000101110101100011011011111001100111011010100010001010111100101000010001122121211112122222221222112121221121122111212221221111111121222112212211111111111111111111111", "positions_angstrom": [[0.572, 2.737, 11.838], [0.514, 7.755, 7.94], [7.578, 5.099, 5.978], [5.448, 2.96, 7.332], [1.036, 3.962, 14.1], [6.96, 9.418, 5.761], [8.974, 7.639, 11.748], [0.741, 4.194, 12.524], [3.066, 0.299, 9.558], [1.35, 4.02, 5.394], [3.206, 2.253, 12.467], [0.034, 3.964, 6.378], [1.828, 0.991, 10.375], [0.65, 8.822, 14.024], [3.249, 5.728, 5.624], [6.077, 6.374, 8.232], [7.47, 6.648, 5.404], [9.92, 6.213, 9.745], [1.802, 1.646, 11.85], [3.808, 7.034, 6.388], [6.159, 1.538, 15.084], [7.192, 1.616, 10.303], [5.039, 7.69, 5.559], [0.103, 10.304, 13.515], [1.184, 7.172, 11.436], [7.998, 9.666, 10.257], [9.976, 0.651, 14.751], [5.066, 5.136, 10.632], [6.71, 7.757, 7.665], [0.316, 5.029, 7.57], [7.86, 0.535, 9.304], [1.85, 8.577, 15.133], [4.504, 6.445, 7.762], [2.979, 3.756, 7.465], [6.224, 10.4, 14.852], [4.235, 0.04, 10.641], [10.032, 5.26, 12.234], [4.164, 3.02, 8.289], [10.118, 6.614, 11.31], [7.062, 9.103, 12.82], [4.05, 3.232, 5.141], [1.993, 5.972, 9.3], [5.555, 2.891, 5.726], [8.33, 9.144, 11.765], [9.461, 0.794, 8.572], [3.743, 1.508, 8.698], [9.966, 0.881, 7.042], [3.916, 6.238, 10.993], [0.534, 10.145, 6.73], [2.902, 4.169, 5.874], [2.411, 9.718, 8.469], [6.138, 6.01, 9.794], [6.595, 4.036, 5.214], [6.087, 2.491, 13.756], [0.008, 2.388, 6.766], [2.883, 9.835, 15.108], [8.094, 8.528, 15.342], [5.724, 4.471, 11.952], [2.705, 7.197, 15.149], [0.559, 6.25, 8.58], [9.084, 4.483, 5.812], [6.715, 8.618, 14.384], [1.488, 8.949, 7.384], [4.564, 3.78, 9.748], [8.576, 0.774, 6.232], [6.12, 1.372, 5.551], [6.996, 5.216, 7.513], [7.029, 0.372, 6.487], [2.311, 6.103, 10.888], [2.605, 8.134, 6.498], [6.599, 0.377, 8.111], [6.583, 7.89, 6.04], [1.731, 2.025, 18.256], [4.618, 1.6, 15.735], [6.529, 5.474, 23.851], [1.61, 0.226, 22.045], [4.387, 3.632, 19.752], [2.721, 8.973, 22.327], [3.0, 3.62, 18.315], [9.387, 3.724, 21.846], [5.453, 5.464, 19.988], [1.746, 5.311, 18.602], [8.258, 8.96, 20.23], [9.597, 3.716, 19.703], [4.087, 1.976, 23.815], [1.764, 9.113, 18.366], [0.134, 0.222, 23.432], [4.14, 0.227, 21.851], [9.335, 1.976, 23.806], [2.724, 1.976, 22.336], [7.971, 5.473, 22.323], [9.334, 5.478, 23.802], [6.53, 8.969, 23.851], [5.505, 8.979, 20.06], [1.278, 1.974, 23.859], [5.386, 0.22, 23.436], [4.137, 3.723, 21.852], [1.048, 7.188, 18.51], [0.466, 0.271, 18.027], [6.856, 3.721, 22.044], [4.328, 7.205, 19.64], [5.384, 7.221, 23.429], [0.437, 3.781, 18.045], [5.385, 3.722, 23.437], [7.973, 1.973, 22.329], [0.233, 5.397, 20.017], [2.938, 5.495, 20.232], [1.607, 3.724, 22.046], [3.097, 0.401, 18.043], [6.616, 5.739, 16.482], [9.384, 7.222, 21.84], [6.857, 0.222, 22.042], [8.302, 3.718, 18.126], [8.329, 0.084, 18.162], [6.994, 8.926, 18.694], [0.132, 3.724, 23.434], [4.43, 10.052, 16.311], [2.721, 5.475, 22.329], [1.277, 5.476, 23.853], [9.389, 0.227, 21.844], [0.934, 8.75, 16.485], [4.135, 7.221, 21.845], [6.53, 1.97, 23.855], [4.351, 0.208, 19.722], [8.227, 1.958, 20.091], [0.286, 2.013, 19.837], [9.669, 0.294, 19.749], [5.536, 1.85, 19.819], [8.163, 4.566, 14.625], [2.97, 8.944, 20.101], [3.006, 1.892, 20.187], [0.132, 7.223, 23.426], [5.382, 8.338, 15.436], [1.604, 7.224, 22.034], [4.087, 8.972, 23.801], [7.971, 8.972, 22.321], [6.886, 5.391, 18.53], [10.015, 5.674, 16.217], [6.855, 7.223, 22.034], [1.279, 8.97, 23.851], [9.778, 7.229, 19.715], [9.336, 8.974, 23.797], [4.085, 5.476, 23.807], [4.501, 4.84, 14.947], [6.754, 6.835, 14.032], [10.126, 3.602, 15.811], [3.561, 6.087, 17.881], [8.232, 5.518, 20.106], [6.995, 2.018, 18.304], [2.062, 4.786, 11.785], [7.246, 1.945, 16.214], [5.322, 1.81, 11.385], [9.48, 10.102, 12.379], [8.502, 7.433, 18.062], [0.248, 9.065, 19.871], [6.299, 4.781, 13.932], [3.07, 2.951, 14.713], [5.894, 7.262, 18.275], [3.663, 8.519, 17.501], [1.618, 2.395, 16.241], [5.788, 3.696, 18.222], [1.403, 0.532, 12.942], [8.317, 6.406, 15.672], [9.56, 9.918, 16.38], [5.77, 0.008, 17.972], [4.385, 6.635, 16.173]]}, "structure_after_r2SCAN": {"cell_angstrom": [10.5, 10.5, 29.0], "elements": "O O Si O O O O Si Si O O Si O O O Si O O Si Si Si O O Si O O O Si O O Si Si O O O O O Si Si O O O Si Si O O Si O O Si O O O O O O O O O Si O Si Si O O O O Si Si O O Si Hf O O O Hf Hf O O O Hf O Hf O Hf Hf O O Hf Hf O O O O Hf O O O O Hf Hf O Hf Hf O O O O O O O O O Hf Hf Hf Hf O O O O O Hf O O Hf O O O O Hf O O O Hf Hf O O O Hf O O O O Tb O O Zr O O Tb O O O Zr Tb O O O O O Zr Tb O Zr", "tags": "1000101110101100011011011111001100111011010100010001010111100101000010001122121211112122222221222112121221121122111212221221111111121222112212211111111111111111111111", "positions_angstrom": [[0.47, 2.923, 11.5], [0.514, 7.755, 7.94], [7.578, 5.099, 5.978], [5.448, 2.96, 7.332], [0.924, 3.743, 13.928], [6.96, 9.418, 5.761], [9.019, 7.715, 11.62], [0.704, 4.243, 12.414], [3.014, 0.302, 9.523], [1.35, 4.02, 5.394], [2.997, 2.187, 12.28], [0.034, 3.964, 6.378], [1.699, 1.029, 10.16], [0.079, 8.917, 13.619], [3.249, 5.728, 5.624], [6.077, 6.374, 8.232], [7.47, 6.648, 5.404], [9.93, 6.184, 9.737], [1.588, 1.728, 11.595], [3.808, 7.034, 6.388], [5.888, 1.026, 14.695], [7.21, 1.534, 10.305], [5.039, 7.69, 5.559], [-0.337, 10.445, 13.153], [1.217, 7.25, 11.36], [7.847, 9.502, 9.995], [9.557, 0.748, 14.428], [5.064, 5.116, 10.611], [6.71, 7.757, 7.665], [0.316, 5.029, 7.57], [7.852, 0.496, 9.257], [1.321, 8.357, 14.559], [4.504, 6.445, 7.762], [2.979, 3.756, 7.465], [5.823, 9.917, 14.413], [4.111, -0.007, 10.642], [10.058, 5.396, 12.27], [4.164, 3.02, 8.289], [10.158, 6.679, 11.262], [6.808, 8.676, 12.478], [4.05, 3.232, 5.141], [2.006, 5.978, 9.285], [5.555, 2.891, 5.726], [8.084, 9.028, 11.521], [9.461, 0.794, 8.572], [3.743, 1.508, 8.698], [9.966, 0.881, 7.042], [3.947, 6.248, 10.981], [0.534, 10.145, 6.73], [2.902, 4.169, 5.874], [2.411, 9.718, 8.469], [6.155, 5.986, 9.792], [6.595, 4.036, 5.214], [5.88, 2.111, 13.477], [0.008, 2.388, 6.766], [2.445, 9.516, 14.589], [7.704, 8.085, 15.09], [5.648, 4.292, 11.863], [2.066, 6.921, 14.373], [0.559, 6.25, 8.58], [9.084, 4.483, 5.812], [6.436, 8.041, 13.976], [1.488, 8.949, 7.384], [4.526, 3.799, 9.705], [8.576, 0.774, 6.232], [6.12, 1.372, 5.551], [6.996, 5.216, 7.513], [7.029, 0.372, 6.487], [2.34, 6.144, 10.865], [2.605, 8.134, 6.498], [6.599, 0.377, 8.111], [6.583, 7.89, 6.04], [1.325, 1.402, 17.798], [4.386, 1.148, 15.406], [6.031, 4.817, 23.267], [1.112, -0.431, 21.461], [3.905, 3.039, 19.16], [2.223, 8.316, 21.743], [2.549, 3.059, 17.711], [8.889, 3.067, 21.263], [4.973, 4.84, 19.391], [1.172, 4.718, 17.901], [7.77, 8.254, 19.639], [9.148, 3.061, 19.177], [3.589, 1.319, 23.232], [1.284, 8.527, 17.809], [-0.363, -0.435, 22.848], [3.642, -0.431, 21.267], [8.838, 1.318, 23.223], [2.226, 1.318, 21.752], [7.473, 4.816, 21.74], [8.836, 4.821, 23.219], [6.033, 8.312, 23.268], [5.048, 8.281, 19.429], [0.78, 1.317, 23.275], [4.888, -0.437, 22.852], [3.64, 3.066, 21.268], [0.599, 6.645, 18.023], [0.021, -0.283, 17.512], [6.359, 3.064, 21.46], [3.84, 6.51, 19.027], [4.886, 6.564, 22.846], [-0.022, 3.016, 17.552], [4.887, 3.065, 22.853], [7.475, 1.316, 21.745], [-0.246, 4.766, 19.394], [2.438, 4.869, 19.602], [1.11, 3.067, 21.462], [2.688, -0.211, 17.502], [6.661, 4.999, 15.935], [8.887, 6.565, 21.256], [6.359, -0.435, 21.458], [7.847, 3.053, 17.645], [7.874, -0.564, 17.655], [6.535, 8.235, 18.072], [-0.366, 3.066, 22.851], [4.046, 9.57, 15.743], [2.223, 4.818, 21.746], [0.779, 4.819, 23.269], [8.891, -0.43, 21.261], [0.41, 8.259, 15.922], [3.637, 6.564, 21.262], [6.032, 1.313, 23.272], [3.922, -0.455, 19.158], [7.742, 1.301, 19.56], [-0.177, 1.361, 19.396], [9.209, -0.328, 19.216], [5.049, 1.228, 19.268], [8.219, 4.163, 14.21], [2.519, 8.308, 19.497], [2.534, 1.277, 19.604], [-0.366, 6.566, 22.843], [4.964, 7.803, 14.827], [1.106, 6.567, 21.451], [3.59, 8.314, 23.218], [7.473, 8.315, 21.738], [6.468, 4.733, 17.947], [9.968, 5.091, 16.112], [6.357, 6.566, 21.45], [0.781, 8.313, 23.268], [9.334, 6.618, 19.185], [8.838, 8.317, 23.213], [3.588, 4.819, 23.223], [4.24, 4.531, 14.635], [6.674, 6.374, 13.664], [9.858, 2.94, 15.329], [2.952, 5.565, 17.218], [7.749, 4.873, 19.561], [6.544, 1.381, 17.822], [2.071, 4.864, 11.807], [7.055, 1.292, 15.777], [5.25, 1.797, 11.224], [8.939, 10.267, 12.14], [8.093, 6.724, 17.518], [-0.213, 8.475, 19.343], [6.24, 4.38, 13.851], [2.878, 2.615, 14.506], [5.411, 6.574, 17.598], [3.158, 7.986, 16.79], [1.325, 1.767, 15.773], [5.334, 3.067, 17.641], [0.98, 0.648, 12.631], [8.356, 5.938, 15.412], [9.101, 9.665, 15.815], [5.335, -0.64, 17.435], [3.634, 6.308, 15.499]]}, "notes_on_the_results": {"known_limit": "Where our DFT code holds a lanthanide's 4f shell in the core, it uses pslibrary's PAW files with an added f projector. That projector was set by agreement with VASP, so a repeat in VASP isn't wholly independent. "}, "run_times": ["melt and quench of 2 cells with the learned potential PET-MAD, 64 runs (166 atoms): 2,493 to 5,575 s each on 4 vCPUs (AMD EPYC, Intel Xeon).", "r²SCAN relaxation in our DFT code, 127 runs (166 atoms): 112 to 939 s each on 16 vCPUs (AMD EPYC, Intel Xeon).", "HSE06 single point in our DFT code, 4 runs (166 atoms): 434 to 899 s each on 16 vCPUs (AMD EPYC, Intel Xeon)."]}